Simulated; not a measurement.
{"formula": "CaNi2Sn2", "space_group": "I4/mmm", "property": "Bader charges", "method": {"name": "r²SCAN, with Bader's analysis of the density", "program": "our DFT code", "known_error": "In our tests on over 100 crystals, our DFT code's and VASP's mean charges of an element differed by 0.01 e in the median, and by about 0.3 e at most, in perchlorates, where our DFT code's match a calculation with all the electrons."}, "notes": ["A Bader charge is not an oxidation state: in a salt it's usually smaller, and in an alloy it also counts how the atoms share the space.", "Our own script averages the atoms' charges, and gives any maximum of the density on a bond between two like atoms of a non-metal or metalloid to those atoms.", "Electrons between the atoms, as in an electride, count as an atom's unless the density has a maximum there.", "The values leave out spin–orbit coupling."], "values": {"mean_charges_e": {"Ca": 1.43, "Ni": -0.45, "Sn": -0.27}, "mean_basin_volumes_Å3": {"Ca": 14.8, "Ni": 17.1, "Sn": 26.2}}, "structure": {"cell": {"a": 4.356, "c": 10.7}, "sites": [["Ca", "2a", 0, 0, 0], ["Ni", "4d", 0, 0.5, 0.25], ["Sn", "4e", 0, 0, 0.3638]], "relaxed_in": "r²SCAN", "starting_structure": "a calculated one from the Open Quantum Materials Database"}, "ground_state": {"method": "r²SCAN", "program": "our DFT code", "energy_above_hull_meV_per_atom": 54, "magnetic_order": "none"}, "notes_on_the_results": {"notes": ["The remaining notes are on the crystal's structure and ground state.", "Another structure of this formula, one from Alexandria in space group C2/m, lies 31 meV per atom below the crystal."]}, "run_times": {"this_property": ["Our DFT code, r²SCAN single point with Bader charges (5 atoms, 864 k-points): 21 s on 4 vCPUs (Intel Xeon)."]}}